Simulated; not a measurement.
{"formula": "Ca2MgZn", "space_group": "P4/mmm", "property": "Bader charges", "method": {"name": "r²SCAN, with Bader's analysis of the density", "program": "our DFT code", "known_error": "In our tests on over 100 crystals, our DFT code's and VASP's mean charges of an element differed by 0.01 e in the median, and by about 0.3 e at most, in perchlorates, where our DFT code's match a calculation with all the electrons."}, "notes": ["A Bader charge is not an oxidation state: in a salt it's usually smaller, and in an alloy it also counts how the atoms share the space.", "Our own script averages the atoms' charges, and gives any maximum of the density on a bond between two like atoms of a non-metal or metalloid to those atoms.", "Electrons between the atoms, as in an electride, count as an atom's unless the density has a maximum there."], "values": {"mean_charges_e": {"Ca": 1.24, "Mg": -0.92, "Zn": -1.56}, "mean_basin_volumes_Å3": {"Ca": 17.0, "Mg": 36.5, "Zn": 40.4}}, "structure": {"cell": {"a": 5.365, "c": 3.851}, "sites": [["Ca", "2e", 0, 0.5, 0.5], ["Mg", "1a", 0, 0, 0], ["Zn", "1c", 0.5, 0.5, 0]], "relaxed_in": "r²SCAN", "starting_structure": "a calculated one from the Alexandria database"}, "ground_state": {"method": "r²SCAN", "program": "our DFT code", "energy_above_hull_meV_per_atom": 62, "magnetic_order": "none"}, "notes_on_the_results": {"notes": ["The remaining notes are on the crystal's structure and ground state.", "Another structure of this formula, one from Alexandria in space group Cmcm, lies 50 meV per atom below the crystal."]}, "run_times": {"this_property": ["Our DFT code, r²SCAN single point with Bader charges (4 atoms, 1,944 k-points): 21 s on 4 vCPUs (Intel Xeon)."]}}